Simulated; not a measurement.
{"property": "core-level binding energies and their shifts (XPS)", "surface": "β-Si₃N₄(0001) with 6.0 NH₂ and 6.0 NH per nm²", "species": "What this step leaves on the surface.", "step": "Co-reactant's ligand exchange, on β-Si₃N₄(0001) with 6.0 NH₂ and 6.0 NH per nm²: first HfCl₄ binds at N–H and loses Cl as HCl; and in this step NH₃ replaces the grafted group's Cl with NH₂, releasing HCl", "equation": "N–HfCl₃* + NH₃ → N–HfCl₂(NH₂)* + HCl", "notation": "A star marks what is bound to the surface. The atoms before a grafted atom count the surface's hydrogens that its ligands have taken, and it may be bonded to more.", "molecules": ["HfCl₄, hafnium tetrachloride", "NH₃, ammonia", "HCl, hydrogen chloride"], "structure_from": "r²SCAN+rVV10 in our DFT code relaxed it, after a search with a learned potential. In that functional the step's energy is +1.21 eV, where a negative one is downhill. That doesn't show that the step occurs, and the product may have lower forms.", "series": ["Core levels after a step on several surfaces: first HfCl₄ binds at X–H and loses Cl as HCl; and in this step NH₃ replaces the grafted group's Cl with NH₂, releasing HCl, changing the surface", "Core levels after a step on β-Si₃N₄(0001) with 6.0 NH₂ and 6.0 NH per nm²: first MCl₄ binds at N–H and loses Cl as HCl; and in this step NH₃ replaces the grafted group's Cl with NH₂, releasing HCl, changing the central atom M", "Core levels after a step on β-Si₃N₄(0001) with 6.0 NH₂ and 6.0 NH per nm²: first HfL₄ binds at N–H and loses L as HL; and in this step NH₃ replaces the grafted group's L with NH₂, releasing HL, changing the ligand L", "Core levels after a step on β-Si₃N₄(0001) with 6.0 NH₂ and 6.0 NH per nm²: first HfCl₄ binds at N–H and loses Cl as HCl; and in this step HY replaces the grafted group's Cl with Y, releasing HCl, changing the molecule HY", "Core levels after a step on β-Si₃N₄(0001) with 6.0 NH₂ and 6.0 NH per nm²: NH₃ replaces one Cl of grafted HfCl₄ after another, changing the number of ligands already replaced"], "slab": "The slab was cut from the bulk crystal, with five atomic planes. Its lowest layers are held at the bulk's places, and their cut bonds are capped with H. Its top was annealed with the learned potential PET-MAD-S 1.6, and r²SCAN+rVV10 then chose among several forms. Here its cell has 45 Si, 70 N, 46 H, Hf and 2 Cl in all, on 1.50 nm², which makes 0.67 of the added species per nm². The crystal's own narrow channels run straight through the slab, to its held back.", "definition": "A binding energy is the energy that takes one electron out of that atom's core shell, with the other electrons relaxed and the nuclei held, as in the main line of an X-ray photoelectron spectrum (XPS). It counts from the clean face's vacuum level, with the substrate's own lines held where they are on the clean face, as spectra are aligned in practice. A measured spectrum counts from the sample's Fermi level, and so lies several eV lower, so it's the distances between the lines here, the substrate's included, that compare with one. A shift is this line less the other, so that a positive one is a higher binding energy. Its initial-state part is the change in the depth of the shell's Kohn–Sham level without a hole, and its final-state part is the rest, which is negative where the hole is better screened. Satellites, multiplets and vibrations are left out.", "method": "Plane-wave PAW DFT in VASP 6.6.1, in r²SCAN, HSE06 and PBEsol, all on that one structure, with a cutoff of 450 eV, real-space projectors, Gaussian smearing of 0.05 eV, the Γ point, and the Coulomb kernel cut off across the vacuum. The PAW files are Si_GW, N_GW, H, Hf_sv_GW and Cl_GW. Each energy is the difference of two self-consistent total energies, with and without the hole (ΔSCF). The hole is spherical and has no spin, and the rest of the core is frozen. The runs have no spin. The electron leaves the slab. Our own classical correction turns the thin slab, with a hole in every cell, into a thick solid with one hole. It treats the hole as a charge in a layered dielectric (after Komsa and Pasquarello, Phys. Rev. Lett. 110, 095505, 2013), whose permittivity is the slab's own answer to a field in r²SCAN. With a hole the bands' fillings are held, with few or no empty bands, so VASP's warnings of too few bands and of their order are expected. The energy is minimised until a step gains under 3 meV, or for at most 16 steps (twice, if those still gain over 30), in PBEsol from the ground state's orbitals, and then in each other functional from the last one's. That aims at the state which grows out of the ground state, though where the hole pulls an empty level down, electrons can drift into it. Charges are Bader's, from critic2, and count the hole's own. They're only a rough guide to a shift, since a hole makes its atom's basin swell, and the border between two atoms of one element moves easily. So a species' gain of Bader electrons overstates what the hole draws from the slab, most of all where its atom is bonded to the surface. A bond here is a distance within about 0.4 Å of the sum of two covalent radii.", "scale": "The calculation gives only differences, so each functional is made to match one measured line of each element, which no shift depends on: Hf 4f7/2 at 14.2 eV from the Fermi level in hafnium (as given by the X-Ray Data Booklet), with HSE06 made to match r²SCAN on HfCl4 gas instead; Cl 2p3/2 at 207.39 eV in HCl gas (as given by Beach, 1985); N 1s at 405.52 eV in NH3 gas (as given by Jana and Herbert, 2023); Si 2p3/2 at 107.1 eV in SiH4 gas (our estimate from the 107.3 eV that Ozaki et al., 2016 give for Si 2p, which we take for the doublet's centre). ", "known_errors": "Our lab check was on OH, water and small molecules on oxides, half of them on TiO₂. r²SCAN missed 14 measured shifts between two lines of one element in one sample by 0.30 eV on average, or 11% of their mean size (HSE06 by 0.31 eV and PBEsol by 0.29 eV), and by 1.1 at most, and had the right sign in 14 of the 14 of 0.2 eV or more. It missed 4 distances between lines of unlike elements by 0.34 eV on average, or 0.16% (HSE06 by 0.26 eV and PBEsol by 0.53 eV), and by 0.5 at most. That met our own marks. It had no case like this one, with such a species on this sort of substrate, so these values' errors may be larger. A transition metal's own line in a compound is less sure: r²SCAN missed 6 measured shifts of Ti, Cr, Fe and Co between gases by 0.45 eV on average, or 18% (HSE06 by 0.30 eV). The scale of Hf is set in a metallic crystal, and carries over to other materials less well. On such scales r²SCAN's binding energies of gases were off from measurements by -0.1 to +0.1 eV for Sn, -1.2 to -0.3 eV for Ti, -1.1 to -0.3 eV for Cr, +0.3 to +0.4 eV for Fe and +0.2 to +0.9 eV for Co (at most 0.3%), and no other element was tested. A distance between such a line and another element's has that error too, and shifts between like compounds should be surer. On the molecules by which we chose the PAW files, r²SCAN's shifts differed on average from those of all-electron PySCF, whose whole core relaxes, by 0.04 eV for Hf (2%; 3 molecules; 0.25 eV in the final-state part alone), 0.09 eV for Cl (3%; 7 molecules; 0.03 eV in the final-state part alone), 0.04 eV for N (1%; 8 molecules; 0.02 eV in the final-state part alone) and 0.18 eV for Si (7%; 6 molecules; 0.11 eV in the final-state part alone). In tests on a few insulators and semiconductors, a line moved by 0.03 eV on average and 0.16 at most with the holes twice as far apart, at the same coverage (21 holes, in PBEsol); by 0.03 eV on average and 0.10 at most with a thicker slab (9 holes, in PBEsol); by 0.01 eV on average and 0.08 at most with a finer k-mesh (15 holes, in PBEsol); by 0.03 eV on average and 0.13 at most with a cutoff of 600 eV and exact projectors (9 holes, in r²SCAN). Between our thin slabs of one compound, the distance of the substrate's own lines from each other varies by up to about 0.4 eV (0.7 in SrTiO₃). No shift of a surface species from a free molecule was checked against measurements, and such a one also has the error of the face's vacuum level. The lines are for this coverage, and include the field of the species in the other cells. In three PBEsol tests outside metals, a quarter of the coverage moved a line by 0.14 to 0.37 eV, or 14 to 27% of the species' change to the vacuum level. A line also depends on its structure: bonds 0.02 Å shorter moved one molecule's Hf 4f by 0.22 eV.", "substrate": {"about": "Its own lines are of a hole on one atom near the clean slab's middle, which is only 4 Å under its outermost atoms, moved by their initial-state shifts to the mean of that element's atoms there.", "binding_energy_eV": {"Si 2p3/2": {"r²SCAN": 104.67, "HSE06": 104.68, "PBEsol": 104.55}, "N 1s": {"r²SCAN": 400.42, "HSE06": 400.44, "PBEsol": 400.55}}, "standard_deviation_of_those_atoms'_levels_in_r²SCAN_eV": {"Si": 0.05, "N": 0.1}, "electronic_permittivity_in_the_slab's_middle_in_r²SCAN": 4.1, "change_of_the_vacuum_level_from_the_clean_face's_in_r²SCAN_eV": 1.36}, "lines": [{"line": "Hf 4f7/2", "atom": "Hf1", "which_is": "Hf in Cl2H2HfN, bonded to N and 2 Cl, and to 4 N of the surface", "atoms_like_it_with_itself": 1, "bond_lengths_ang": {"N": [2.11], "Cl": [2.5, 2.54], "surface N": [2.11, 2.31, 2.52, 2.55]}, "height_over_the_clean_face's_outermost_heavy_atom_ang": 0.6, "binding_energy_eV": {"r²SCAN": 19.92, "HSE06": 19.89, "PBEsol": 19.53}, "shifts": [{"from": "free HfCl4's Hf bonded to 4 Cl", "eV": {"r²SCAN": -4.35, "HSE06": -4.38, "PBEsol": -4.35}, "initial-state_part_in_r²SCAN_eV": -3.03, "final-state_part_in_r²SCAN_eV": -1.32}], "in_r²SCAN": {"bader_charge_without_and_with_the_hole_e": [2.47, 2.48], "species'_gain_of_bader_electrons_with_the_hole": 0.55, "correction_for_the_hole's_images_already_included_eV": 2.18}}, {"line": "Cl 2p3/2", "atom": "Cl2", "which_is": "Cl in Cl2H2HfN, bonded to Hf", "atoms_like_it_with_itself": 2, "bond_lengths_ang": {"Hf": [2.54]}, "hydrogen_bonds": ["accepted from N, 2.30 Å from the H"], "height_over_the_clean_face's_outermost_heavy_atom_ang": 2.5, "binding_energy_eV": {"r²SCAN": 201.56, "HSE06": 201.54, "PBEsol": 201.64}, "shifts": [{"from": "free HfCl4's Cl bonded to Hf", "eV": {"r²SCAN": -4.57, "HSE06": -4.61, "PBEsol": -4.5}, "initial-state_part_in_r²SCAN_eV": -3.56, "final-state_part_in_r²SCAN_eV": -1.01}], "in_r²SCAN": {"bader_charge_without_and_with_the_hole_e": [-0.74, 0.03], "species'_gain_of_bader_electrons_with_the_hole": 0.23, "range_of_the_like_atoms'_initial-state_shifts_from_this_one_eV": [0.0, 0.25], "correction_for_the_hole's_images_already_included_eV": 2.38}}, {"line": "N 1s", "atom": "N3", "which_is": "N in Cl2H2HfN, bonded to 2 H and Hf", "atoms_like_it_with_itself": 1, "bond_lengths_ang": {"H": [1.02, 1.02], "Hf": [2.11]}, "hydrogen_bonds": ["accepted from N, 2.26 Å from the H"], "height_over_the_clean_face's_outermost_heavy_atom_ang": 1.3, "binding_energy_eV": {"r²SCAN": 401.16, "HSE06": 401.16, "PBEsol": 401.23}, "shifts": [{"from": "the substrate's own line", "eV": {"r²SCAN": 0.74, "HSE06": 0.72, "PBEsol": 0.68}, "initial-state_part_in_r²SCAN_eV": 0.1, "final-state_part_in_r²SCAN_eV": 0.64}, {"from": "free NH3's N bonded to 3 H", "eV": {"r²SCAN": -4.36, "HSE06": -4.36, "PBEsol": -4.29}, "initial-state_part_in_r²SCAN_eV": -1.61, "final-state_part_in_r²SCAN_eV": -2.75}], "in_r²SCAN": {"bader_charge_without_and_with_the_hole_e": [-1.37, -1.26], "species'_gain_of_bader_electrons_with_the_hole": 0.22, "correction_for_the_hole's_images_already_included_eV": 2.24}}, {"line": "N 1s", "atom": "N4", "which_is": "surface N bonded to 2 H and Si, and to Hf of the species", "atoms_like_it_with_itself": 3, "bond_lengths_ang": {"H": [1.01, 1.02], "Si": [1.75], "species Hf": [2.55]}, "hydrogen_bonds": ["donated to Cl, 2.30 Å from the H", "donated to N, 2.26 Å from the H"], "height_over_the_clean_face's_outermost_heavy_atom_ang": 0.0, "binding_energy_eV": {"r²SCAN": 402.13, "HSE06": 402.16, "PBEsol": 402.13}, "shifts": [{"from": "the substrate's own line", "eV": {"r²SCAN": 1.71, "HSE06": 1.72, "PBEsol": 1.58}, "initial-state_part_in_r²SCAN_eV": 1.05, "final-state_part_in_r²SCAN_eV": 0.66}], "in_r²SCAN": {"bader_charge_without_and_with_the_hole_e": [-1.64, -1.45], "range_of_the_like_atoms'_initial-state_shifts_from_this_one_eV": [-0.03, 0.2], "correction_for_the_hole's_images_already_included_eV": 2.11}}, {"line": "N 1s", "atom": "N5", "which_is": "surface N bonded to 2 Si, and to Hf of the species", "atoms_like_it_with_itself": 1, "bond_lengths_ang": {"Si": [1.7, 1.7], "species Hf": [2.11]}, "height_over_the_clean_face's_outermost_heavy_atom_ang": -1.5, "binding_energy_eV": {"r²SCAN": 399.78, "HSE06": 399.82, "PBEsol": 399.97}, "shifts": [{"from": "the substrate's own line", "eV": {"r²SCAN": -0.64, "HSE06": -0.62, "PBEsol": -0.58}, "initial-state_part_in_r²SCAN_eV": -0.51, "final-state_part_in_r²SCAN_eV": -0.13}], "in_r²SCAN": {"bader_charge_without_and_with_the_hole_e": [-2.13, -1.62], "correction_for_the_hole's_images_already_included_eV": 2.01}}], "agreement_of_the_functionals": {"shifts_whose_sign_they_agree_on": 6, "shifts_whose_sign_they_disagree_on": 0, "their_mean_span": "0.08 eV, or 3% of the shifts' mean size"}, "clean_face's_top_atoms'_binding_energies_in_r²SCAN_eV": ["N bonded to 2 H and Si, 0.0 Å deep: 402.16", "N bonded to H and 2 Si, 1.5 Å deep: 400.95", "N bonded to 3 Si, 1.2 Å deep: 400.59", "N bonded to 3 Si, 2.9 Å deep: 400.64"], "structure": {"about": "In Å, with z along the outward normal. The atoms with lines are numbered, and the rest of the species and the slab's nearest atoms follow.", "cell_ang": [[13.158, 0.0, 0.0], [-6.579, 11.395, 0.0], [0.0, 0.0, 21.0]], "atoms": ["Hf1 0.00 0.00 0.00", "Cl2 1.48 0.87 1.87", "N3 -1.60 1.21 0.66", "N4 0.69 2.38 -0.60", "N5 0.32 -0.15 -2.08", "Cl -0.03 -2.10 1.35", "H -1.33 1.91 1.35", "H -2.43 0.76 1.03", "H -0.07 3.04 -0.49", "H 1.28 2.46 0.23", "Si -0.66 -0.10 -3.46", "Si 2.01 -0.31 -2.11", "Si 1.64 2.59 -2.06", "H -3.30 2.39 -0.24", "H -2.56 -0.43 -0.89", "N -1.87 -1.17 -0.70", "H -2.16 -1.63 0.16", "N 2.24 -1.00 -0.53", "H -1.78 3.07 -1.35", "N 2.71 1.26 -1.96", "H 2.91 -0.63 0.13", "H 0.12 -4.23 -0.32", "H 2.11 -2.00 -0.40", "N 2.49 -1.15 -3.53", "N -1.72 1.27 -3.41", "N -1.72 -1.48 -3.51", "N 0.27 -0.13 -4.94", "N 0.69 2.66 -3.50", "N 2.62 3.99 -2.09", "N -1.52 3.71 -2.09", "H -4.24 0.92 -1.37", "N -4.23 2.57 -0.59"]}, "run_times": ["the ground state of a slab in VASP, in PBEsol and then r²SCAN and then HSE06, with its answer to a field (164 atoms): 1,835 s on 16 vCPUs (AMD EPYC).", "a core hole of a slab in VASP, in PBEsol and then r²SCAN and then HSE06, 5 runs (164 atoms): 754 to 1,248 s each on 16 vCPUs (AMD EPYC, Intel Xeon)."]}